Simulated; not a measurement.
{"formula": "Al2Sn(BO3)2F2", "space_group": "I4_1/amd", "property": "point defect", "of": {"defect": "Mg on Al's site"}, "method": {"name": "HSE06 supercell at one k-point, with the atoms held where r²SCAN left them after a search in PBEsol, and corrected for its size", "program": "VASP 6.6.1, with our DFT code for the band gap and the permittivities, and pydefect 0.10.1 for the correction", "known_error": "Only two deep acceptors' levels were checked, which were 0.06 and 0.13 eV deeper than measured; it binds localised holes less deeply than our study in r²SCAN, by up to 2 eV in the widest gaps."}, "notes": ["Charges from +1 to −1 were calculated, in a supercell of 52 atoms whose images lie 9.8 Å apart. There, at one mean-value k-point, away from Γ, VASP relaxed eight defect structures with PBEsol, and then, with r²SCAN, the best at each charge that the defect held. A relaxation stops, often at its first step in the second functional, once it is predicted to gain under 4 meV more in the first or 8 meV in the second, and that gain is counted. One that runs out of steps may have up to 50 meV left. The size correction (after Kumagai and Oba) uses a static permittivity of 4.4 to 6.1 by axis.", "Only the nearest neighbours are listed, so longer bonds may be left out.", "The remaining notes are on the crystal's structure and ground state.", "The gap in r²SCAN is typically 20 to 30% too narrow, by our tests."], "caution": "Some of these results are doubtful; see the notes after them.", "values": {"host_band_gap_eV": 5.33, "stable_charges": [0, -1], "further_charges_may_be_stable": true, "transition_levels": [{"charges": "0/-1", "above_valence_band_eV": 0.62, "below_conduction_band_eV": 4.71}]}, "structure": {"origin_choice": 2, "cell": {"a": 11.868, "c": 10.301}, "sites": [["Al", "16f", 0.1229, 0, 0], ["Sn", "8e", 0, 0.25, 0.1565], ["B", "16h", 0, 0.0851, 0.7761], ["O", "16h", 0, 0.0138, 0.8801], ["O", "32i", 0.0957, 0.1276, 0.72], ["F", "16g", 0.2294, 0.4794, 0.875]], "relaxed_in": "r²SCAN", "starting_structure": "a measured one from the Crystallography Open Database"}, "ground_state": {"method": "r²SCAN", "program": "our DFT code", "energy_above_hull_meV_per_atom": 0, "magnetic_order": "none"}, "notes_on_the_results": {"notes": ["VASP then ran HSE06 on two of the defect's structures and on the perfect cell, with the atoms held. Those are the states that were stable in r²SCAN or might become so, and the hybrid hasn't tested any other charge. The valence-band top is the perfect cell's highest level, moved by r²SCAN's step from its k-point to the true top, and the gap of 5.3 eV is HSE06's by our DFT code. These values leave out spin–orbit coupling, which narrows the ground state's gap by 0.02 eV.", "As the Fermi level rises through the gap, the defect's charge goes from 0 to −1. (0/−1) lies 0.62 eV above the valence-band top and 4.71 eV below the conduction-band bottom. No positive state was found to be stable in the gap (but no starting structure put a second hole into the first one's distortion).", "Counting from the valence-band top, the study from r²SCAN's energies, in the same gap, has (0/−1) at 1.65 eV. That study's energy at a charge of 0 isn't plain r²SCAN's, whose self-interaction tends to spread a carrier. The trapped hole's energy is taken from its orbital, as calculated in the same structure without that carrier.", "At a charge of −1, it has 2 F at 1.92 Å and 4 O at 1.95 to 2.07 Å, where Al had 2 F at 1.82 Å and 4 O at 1.86 to 1.92 Å. At a charge of 0, with one unpaired electron and 54% of the atoms' spin on one Sn, it has 2 F at 1.91 Å and 4 O at 1.92 to 2.09 Å, where Al had 2 F at 1.82 Å and 4 O at 1.86 to 1.92 Å.", "With self-interaction taken out, the study in r²SCAN traps a hole 1.65 eV from the valence-band top, at a charge of 0. Methods can differ by half an eV or more on such a carrier, even on one structure.", "HSE06 often makes so wide a gap too narrow, by a few tenths of an eV or, in the widest, by over 2 eV, so levels may lie further from one edge or both than is given, and one just inside the true gap may be missed."]}, "run_times": {"this_property": ["Our DFT code, r²SCAN single point (52 atoms, 3×3×3 k-mesh): 24 s on 4 vCPUs (AMD EPYC).", "Our DFT code, HSE06 single point (52 atoms, 2×2×2 k-mesh): 1.7 min on 16 vCPUs (AMD EPYC).", "Our DFT code, r²SCAN single point with band energies (52 atoms, 3×3×3 k-mesh, bands at 4 k-points): 11 s on 16 vCPUs (AMD EPYC).", "Our DFT code, r²SCAN DFPT Γ-point phonons, permittivity and Born charges with their ground state (52 atoms, 3×3×3 k-mesh, further k-points of its own for the field's response): 2.6 min on 16 vCPUs (AMD EPYC).", "pydefect, finite-size charge corrections, 14 runs: 2 to 3 s each on 4 vCPUs (AMD EPYC), summing to 38 s.", "Its runs, timed or not, include those on the perfect crystal, and the semilocal search for the defect's structures."]}}